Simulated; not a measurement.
{"film": "amorphous In–Ga–Zn oxide (In:Ga:Zn = 1:1:2)", "defect": "one or two trapped holes", "series": "Trapped holes in amorphous In–Ga–Zn oxide (In:Ga:Zn = 1:1:2), from site to site", "method": "Plane-wave PAW DFT in our DFT code, at the one k-point (¼, ¼, ¼) and at the film's own fixed lattice. r²SCAN found the structures, with the middle of a smooth cutoff at 330 eV in the searches and then at 540 eV. HSE06, DD-PBE0 and HISS are single points at those structures, at 510 eV. DD-PBE0 has 1/ε∞ = 0.28 of exact exchange, by the film's calculated ε∞, and HISS is a double range-separated hybrid. An even number of electrons was relaxed without spin, and then tested for a lower magnetic state in r²SCAN, but not in the hybrids. \"HSE06, relaxed\" is no single point, but has each structure converged again in HSE06. At each charge DFT relaxed starting structures about the site. Where a first round of those gave a form of the wanted sort, with an even number of electrons, a learned potential proposed more. The lowest form of that sort was taken, which needn't be the lowest in the cell. Where hops were searched, it then settled, step by step, into any lower minimum that it reaches with its charge kept, either over less than 0.2 eV or, if that minimum is no hop away, by a way no higher than its lowest hop. The film wasn't annealed about it. No atom comes or goes, and charge 0 is the perfect film. At +2 two O are bonded, as a peroxide. The first starts lay within about 3.5 Å of the chosen O, and were followed wherever they relaxed to. At +1 one hole is trapped, within 4.2 Å of the chosen O, and may lie on other atoms. A single hole counts as trapped if two atoms have at least 0.45 of its spin in r²SCAN, by Hirshfeld's moments. r²SCAN tends to spread a hole, and to distort the film too little about it. It may find none where a hybrid would, and the hybrids' single points may bind one too weakly. That, or a missed form, would make the correlation energy U too low. So a hole was also relaxed in HSE06 directly, with the metals pushed back from one O near the defect, and the spin set there. It began from r²SCAN's lowest minimum, or from the form with no hole, and r²SCAN's starts may include its result. In \"HSE06, relaxed\", levels and comparisons between sites take the lower of the two forms, unless that hole went over 4.2 Å away. Where it's over 0.1 eV the lower, those comparisons leave out the other methods' values that involve this charge, as a film's means always do. They leave out those values in every method where HSE06's hole didn't stay at the defect, and r²SCAN's lies over 0.2 eV above one that spread or went elsewhere. A formation energy has the Fermi level at the same method's conduction edge and has Kumagai and Oba's correction for a charge's images. A level (q/q′) is the Fermi level at which those charges' lowest forms tie. Unless they say otherwise, levels are counted from the same method's conduction edge in the perfect cell, with its atoms at rest, so a positive one is in the band. The valence edge is that cell's highest filled level, and a level under it means that the holes would rather be in the band. Two charges' forms may lie at different places, and what is calculated from both then includes the energy of that move. The edges are from a 2×2×2 mesh through Γ. Electrons that spread over more than a quarter of the atoms are the band's, and give no value. Atoms' charges and spins, lengths and harmonic wavenumbers are r²SCAN's, the last with all but the defect's own atoms held. A free energy adds the ideal gases, those atoms' modes and an O₂'s spin states, less the chosen O's three modes for each O of the film that those atoms include or replace, and no other change in the film's vibrations or edges. To see whether the glass itself had relaxed, each of r²SCAN's forms was undone and relaxed, which can miss a gain. A form one hop away wasn't, and may include one. It's the end of a hop that was recorded, and others may end lower. In, Ga and Zn count as bonded to O, F or N within 2.65, 2.35 and 2.5 Å, and to Cl within 0.35 more. Two anions are bonded within 2.1 Å, or 2.3 with Cl. A metal's count of O leaves out an added O₂. Its bond to O is broken or made if it passes that length by 0.15 Å on both sides. Coordinates are in Å from the middle of the defect's anions, or from the O that has most of a lone hole, as are a form's distances to the chosen site and to other forms. The film's change leaves out any atom that is added or taken out, with its bonds.", "film's_making": "The film is modelled by 8 cubic, periodic and stoichiometric cells of 162 atoms, with no surface and no hydrogen of their own. A learned potential cooled each from a melt, at 30 K/ps from 1,900 to 700 K, at no pressure. Most compositions were cooled more slowly, but those like this one then tend to crystallise. r²SCAN relaxed the cells to zero pressure, though a cube keeps a shear stress of about 1 GPa, and aged them: it put a vacancy (neutral, and +2) or a proton at each O, or a hydride beside each metal atom, relaxed, undid that and relaxed again, and kept any form that was over 0.04 eV lower with no O–O or metal–metal bond. A wider search can still find lower ones. A sputtered or ALD film isn't made so, and its structure may differ.", "known_errors": "At 30 sites of ten such defects in three compositions, r²SCAN's search was repeated with up to twice the starts and other random shakes. Of their 55 forms, 51 kept their energy within 0.05 eV. The other four differed by 0.3 to 0.5 eV (20 to 35% of r²SCAN's mean gap), two each way, so a search can miss a lower form. In cells four times as large, relaxed again in r²SCAN at the lower cutoff and with no new search, 55 formation energies moved by 0.13 eV, and 39 levels by 0.12 (root mean squares; both about 9% of that gap). Those of charged added O, of two holes and of two trapped electrons moved by up to 0.5. One lone hole spread further there. At the same structures, 16 r²SCAN levels differed in VASP by 0.04 eV, and 47 formation energies by 0.08 (root mean squares; 3 and 6% of that gap). From each method's conduction edge, 27 two-electron levels of added O, and of N, F or Cl in an O's place, lay on average 0.60 eV higher in r²SCAN than in the RPA with G₀W₀'s edge, and 0.42 higher in HSE06 (20 and 14% of G₀W₀'s gap). DD-PBE0's and HISS's differed from the RPA's by 2 and 4% of it (root mean squares).", "lab_check": "No energy or level of this defect in an amorphous film was compared with a measurement, so those and their trends with composition are unchecked. We found no sound measured energy of a peroxide of In, Ga or Zn. In crystals, the enthalpies of making Li₂O₂, SrO₂ and BaO₂ from their metals' oxides and O₂ were compared with measured ones, at 298 K and with r²SCAN's harmonic modes. HSE06's were too high by 0.29 eV for each added O (a root mean square; 49% of their size), which misses our bar of 0.2 eV, DD-PBE0's by 49%, HISS's by 41% and r²SCAN's by 27%. HSE06's changes between metals were off by 17% of the measured changes, within our bar of 50%. In crystalline β-Ga₂O₃ a spin resonance is put down to a hole that traps itself on one O, though that is disputed. r²SCAN's search found none there, which is a miss. HSE06's direct relaxation was added after that, and so doesn't count, but traps one, with its level 0.14 eV (3% of the gap) over the valence edge. HSE06's gap of amorphous InGaZnO₄ is 21% under measured ones, and DD-PBE0's and HISS's are 8 to 9% over.", "cell": {"atoms": "In18 Ga18 Zn36 O90", "side_Å": 12.73, "film's_density_g/cm³": 5.67}, "site": "cell 8, site 82, an O that was chosen for having the largest share of its cell's highest filled level in r²SCAN", "that_O_in_the_perfect_film": {"its_metals_(and_how_many_O_each_has)": "Zn at 1.82 Å (4 O), Zn at 1.91 Å (4 O), In at 2.14 Å (6 O)", "Bader_charge_e": -1.28, "electron's_potential_energy_over_the_mean_at_O_eV": 0.89, "atoms_within_3.5_Å_of_it_xyz": "O 0.00 0.00 0.00; Zn -1.54 0.16 -0.97; Zn 0.58 1.31 1.26; In 0.56 -1.80 1.01; O 0.90 -0.28 2.52; O 2.43 -1.17 0.07; Zn 2.66 0.62 -0.73; O -3.05 0.86 0.11; O -1.14 1.26 -2.70; O 2.15 2.33 0.52; O 0.50 -3.22 -0.66; O 0.51 -1.53 -2.91; O -2.41 -1.53 -1.76; O -0.44 2.74 2.05"}, "cell's_gap_eV": {"r²SCAN": 1.32, "HSE06": 2.43, "DD-PBE0": 3.41, "HISS": 3.34, "HSE06, relaxed": 2.46}, "calculated_static_permittivity_in_the_correction": 11.5, "charges": [{"charge": "+2", "starting_structures": "48, of which 2 shared their charge with a band, or had no bond to hold it", "it_is": "a peroxide ion", "bonds": ["O–O at 1.521 Å"], "its_anions": [{"atom": "O", "its_metals_(and_how_many_O_each_has)": "Zn at 1.97 Å (4 O), Zn at 2.06 Å (4 O), In at 2.29 Å (6 O)", "Bader_charge_e": -0.74}, {"atom": "O", "its_metals_(and_how_many_O_each_has)": "Zn at 2.03 Å (4 O), In at 2.32 Å (6 O), In at 2.40 Å (6 O)", "Bader_charge_e": -0.7}], "from_the_chosen_site_Å": 1.06, "film's_change": {"furthest_move": "O by 1.03 Å", "move_over_0.5_Å": "1 O", "bonds_broken": "1 Zn–O"}, "atoms_within_3.5_Å_xyz": "O -0.71 0.23 0.14; O 0.71 -0.23 -0.14; In -0.41 -1.66 1.41; Zn -0.22 1.67 1.53; Zn 1.81 1.36 -0.78; Zn -2.33 0.44 -0.95; O -0.07 0.00 2.67; In 1.14 -1.93 -1.66; O -0.46 -2.82 -0.41; O -0.57 -1.22 -2.72; O 1.21 2.74 0.69; O 1.21 1.33 -2.65", "its_own_atoms'_wavenumbers_cm⁻¹": [798, 480, 416, 294, 270, 230], "formation_energy_eV": {"r²SCAN": 3.15, "HSE06": 3.6, "DD-PBE0": 4.46, "HISS": 4.55, "HSE06, relaxed": 3.63}, "of_which_the_images'_correction_in_r²SCAN_eV": 0.54}, {"charge": "+1", "starting_structures": "11, of which 10 shared their charge with a band, or had no bond to hold it", "atoms_with_at_least_0.1_of_the_hole's_spin": [{"atom": "O", "its_metals_(and_how_many_O_each_has)": "Zn at 1.84 Å (4 O), Zn at 1.92 Å (4 O), In at 2.15 Å (6 O)", "Bader_charge_e": -1.16, "spin": 0.22}, {"atom": "O", "its_metals_(and_how_many_O_each_has)": "Zn at 1.99 Å (4 O), Zn at 2.03 Å (4 O), In at 2.20 Å (6 O), In at 2.20 Å (6 O)", "Bader_charge_e": -1.22, "spin": 0.12, "from_the_first_Å": 2.66}, {"atom": "O", "its_metals_(and_how_many_O_each_has)": "Zn at 1.94 Å (4 O), Zn at 1.99 Å (5 O), Zn at 1.99 Å (5 O), Zn at 2.08 Å (5 O)", "Bader_charge_e": -1.23, "spin": 0.1, "from_the_first_Å": 8.1}], "from_the_chosen_site_Å": 0.1, "film's_change": {"furthest_move": "O by 0.10 Å"}, "atoms_within_3.5_Å_xyz": "O 0.00 0.00 0.00; Zn -1.47 0.20 -1.08; Zn 0.68 1.34 1.20; In 0.61 -1.81 0.99; O 0.95 -0.25 2.46; O 2.43 -1.08 -0.02; Zn 2.79 0.69 -0.85; O -2.96 0.90 0.03; O -1.08 1.30 -2.76; O 2.22 2.35 0.44; O 0.54 -3.17 -0.72; O -2.37 -1.49 -1.84; O 0.54 -1.48 -2.96; O -0.39 2.76 1.96", "formation_energy_eV": {"HSE06": 2.38, "DD-PBE0": 2.88, "HISS": 3.0, "HSE06, relaxed": 2.01}, "of_which_the_images'_correction_in_r²SCAN_eV": 0.1, "the_hole_as_it_relaxed_in_HSE06_directly,_with_that_method's_lengths_and_spins": {"atoms_with_at_least_0.1_of_the_hole's_spin": [{"atom": "O", "its_metals_(and_how_many_O_each_has)": "Zn at 1.93 Å (4 O), Zn at 2.03 Å (4 O), In at 2.26 Å (6 O)", "spin": 0.8}], "from_the_chosen_site_Å": 0.2, "from_the_other_charges'_forms_Å": {"+2": 1.2}, "film's_change": {"furthest_move": "Zn by 0.80 Å", "move_over_0.5_Å": "1 Zn", "bonds_broken": "1 Zn–O", "bonds_made": "1 Zn–O"}, "formation_energy_eV": {"HSE06, relaxed": 1.98}}}], "between_the_charges'_forms_in_r²SCAN_Å": {"+2 and +1": 1.1}, "levels_from_the_conduction_edge_eV": {"(+2/0)": {"r²SCAN": -1.58, "HSE06": -1.8, "DD-PBE0": -2.23, "HISS": -2.27, "HSE06, relaxed": -1.82}, "(+2/+1)": {"HSE06": -1.22, "DD-PBE0": -1.59, "HISS": -1.55, "HSE06, relaxed": -1.66}, "(+1/0)": {"HSE06": -2.38, "DD-PBE0": -2.88, "HISS": -3.0, "HSE06, relaxed": -1.98}}, "those_levels_over_the_valence_edge_eV": {"(+2/0)": {"r²SCAN": -0.25, "HSE06": 0.63, "DD-PBE0": 1.18, "HISS": 1.07, "HSE06, relaxed": 0.64}, "(+2/+1)": {"HSE06": 1.21, "DD-PBE0": 1.83, "HISS": 1.79, "HSE06, relaxed": 0.8}, "(+1/0)": {"HSE06": 0.05, "DD-PBE0": 0.54, "HISS": 0.34, "HSE06, relaxed": 0.48}}, "correlation_energy_U,_the_second_electron's_level_less_the_first's_eV": {"HSE06": -1.16, "DD-PBE0": -1.29, "HISS": -1.45, "HSE06, relaxed": -0.32}, "notes": ["At charge +1, the program warns of gap_may_close in HSE06.", "At charge +1, in r²SCAN, its charge or spin has spread or gone to other atoms, so there is no value.", "In r²SCAN the level (+2/0) is under the valence edge, so that charge's holes would rather be in the band."], "note_on_the_runs": "A run of rough relaxations has up to four, with the time of all and the steps of the longest.", "run_times": ["rough r²SCAN relaxations of a search, in our DFT code, 26 runs (162 atoms): 174 to 1,941 s each on 4 vCPUs (AMD EPYC, Intel Xeon).", "relaxations with a learned potential, and not DFT (162 atoms): 5 s on one shared H100.", "r²SCAN relaxation and single point, in our DFT code, 3 runs (162 atoms): 287 to 2,139 s each on 8 vCPUs (AMD EPYC, Intel Xeon).", "single points in HSE06, DD-PBE0, HISS, with the search for lower states, in our DFT code, 2 runs (162 atoms): 38 to 162 s each on one H100.", "HSE06 relaxation and single point, in our DFT code, 3 runs (162 atoms): 29 to 72 s each on one H100.", "r²SCAN force constants by finite differences, in our DFT code, 2 runs (162 atoms): 275 to 330 s each on 8 vCPUs (AMD EPYC, Intel Xeon).", "rough r²SCAN relaxations of a search, in our DFT code (162 atoms): 45 s on 8 vCPUs (AMD EPYC).", "single points in HSE06, DD-PBE0, HISS, with the search for lower states, in our DFT code (162 atoms): 41 s on one H200.", "HSE06 relaxation and single point, in our DFT code (162 atoms): 23 s on one H200.", "single points in r²SCAN, HSE06, DD-PBE0, HISS, with the search for lower states, in our DFT code (162 atoms): 154 s on one H200.", "single points in HSE06, with the search for lower states, in our DFT code (162 atoms): 38 s on one H200."]}